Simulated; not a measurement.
{"property": "core-level binding energies and their shifts (XPS)", "surface": "hydroxylated monoclinic HfO₂(-111), with 2.3 terminal OH and 2.3 bridging OH per nm²", "species": "MeCHO (acetaldehyde), adsorbed whole. Its O is bonded to 1 Hf of the surface; 1 of its C is bonded to 1 O of the surface. Within the slab 1 Hf–O bond opened.", "structure_from": "r²SCAN+rVV10 in our DFT code relaxed it, after a search with a learned potential. It's the lowest structure found in which the adsorbate stays whole, and its reactions, which may lead lower, weren't searched for. In that functional it lies at -1.46 eV from the clean slab and the free adsorbate.", "series": ["Core levels after adsorption of aldehydes and ketones on hydroxylated monoclinic HfO₂(-111), with 2.3 terminal OH and 2.3 bridging OH per nm², changing the groups on the carbonyl", "Core levels after adsorption of MeCHO on hydroxylated crystalline oxides, changing the oxide", "Core levels after adsorption of MeCHO on the metals, nitrides and oxides that meet in selective deposition, changing the surface"], "slab": "The slab was cut from the bulk crystal, with 3 trilayers, of which the lowest is held. Water was split on it, at places that were sought with the learned potential PET-MAD and ranked in r²SCAN+rVV10. Its back has the same ending, which is held too. Here its cell has 16 H, 79 O, 36 Hf and 2 C in all, on 1.31 nm², which makes 0.76 of the added species per nm². A terminal OH can lean over to bridge two Hf at almost no change of energy, so an adsorbate can move it. On the like face of ZrO₂ every OH is bridging.", "definition": "A binding energy is the energy that takes one electron out of that atom's core shell, with the other electrons relaxed and the nuclei held, as in the main line of an X-ray photoelectron spectrum (XPS). It counts from the clean face's vacuum level, with the substrate's own lines held where they are on the clean face, as spectra are aligned in practice. A measured spectrum counts from the sample's Fermi level, and so lies several eV lower, so it's the distances between the lines here, the substrate's included, that compare with one. A shift is this line less the other, so that a positive one is a higher binding energy. Its initial-state part is the change in the depth of the shell's Kohn–Sham level without a hole, and its final-state part is the rest, which is negative where the hole is better screened. Satellites, multiplets and vibrations are left out.", "method": "Plane-wave PAW DFT in VASP 6.6.1, in r²SCAN, HSE06 and PBEsol, all on that one structure, with a cutoff of 450 eV, real-space projectors, Gaussian smearing of 0.05 eV, the Γ point, and the Coulomb kernel cut off across the vacuum. The PAW files are H, O, Hf_sv_GW and C. Each energy is the difference of two self-consistent total energies, with and without the hole (ΔSCF). The hole is spherical and has no spin, and the rest of the core is frozen. The runs have no spin. The electron leaves the slab. Our own classical correction turns the thin slab, with a hole in every cell, into a thick solid with one hole. It treats the hole as a charge in a layered dielectric (after Komsa and Pasquarello, Phys. Rev. Lett. 110, 095505, 2013), whose permittivity is the slab's own answer to a field in r²SCAN. With a hole the bands' fillings are held, with few or no empty bands, so VASP's warnings of too few bands and of their order are expected. The energy is minimised until a step gains under 3 meV, or for at most 16 steps (twice, if those still gain over 30), in PBEsol from the ground state's orbitals, and then in each other functional from the last one's. That aims at the state which grows out of the ground state, though where the hole pulls an empty level down, electrons can drift into it. Charges are Bader's, from critic2, and count the hole's own. They're only a rough guide to a shift, since a hole makes its atom's basin swell, and the border between two atoms of one element moves easily. So a species' gain of Bader electrons overstates what the hole draws from the slab, most of all where its atom is bonded to the surface. A bond here is a distance within about 0.4 Å of the sum of two covalent radii.", "scale": "The calculation gives only differences, so each functional is made to match one measured line of each element, which no shift depends on: O 1s at 539.9 eV in H2O gas (as given by Ozaki et al., 2016); C 1s at 290.84 eV in CH4 gas (as given by Wang and Chong, 2025); Hf 4f7/2 at 14.2 eV from the Fermi level in hafnium (as given by the X-Ray Data Booklet), with HSE06 made to match r²SCAN on HfCl4 gas instead. ", "known_errors": "Our lab check was on OH, water and small molecules on oxides, half of them on TiO₂. r²SCAN missed 14 measured shifts between two lines of one element in one sample by 0.30 eV on average, or 11% of their mean size (HSE06 by 0.31 eV and PBEsol by 0.29 eV), and by 1.1 at most, and had the right sign in 14 of the 14 of 0.2 eV or more. It missed 4 distances between lines of unlike elements by 0.34 eV on average, or 0.16% (HSE06 by 0.26 eV and PBEsol by 0.53 eV), and by 0.5 at most. That met our own marks. It had no case like this one, with such a species on this sort of substrate, so these values' errors may be larger. A transition metal's own line in a compound is less sure: r²SCAN missed 6 measured shifts of Ti, Cr, Fe and Co between gases by 0.45 eV on average, or 18% (HSE06 by 0.30 eV). The scale of Hf is set in a metallic crystal, and carries over to other materials less well. On such scales r²SCAN's binding energies of gases were off from measurements by -0.1 to +0.1 eV for Sn, -1.2 to -0.3 eV for Ti, -1.1 to -0.3 eV for Cr, +0.3 to +0.4 eV for Fe and +0.2 to +0.9 eV for Co (at most 0.3%), and no other element was tested. A distance between such a line and another element's has that error too, and shifts between like compounds should be surer. On the molecules by which we chose the PAW files, r²SCAN's shifts differed on average from those of all-electron PySCF, whose whole core relaxes, by 0.03 eV for O (2%; 8 molecules; 0.05 eV in the final-state part alone), 0.05 eV for C (1%; 10 molecules; 0.03 eV in the final-state part alone) and 0.04 eV for Hf (2%; 3 molecules; 0.25 eV in the final-state part alone). In tests on a few insulators and semiconductors, a line moved by 0.03 eV on average and 0.16 at most with the holes twice as far apart, at the same coverage (21 holes, in PBEsol); by 0.03 eV on average and 0.10 at most with a thicker slab (9 holes, in PBEsol); by 0.01 eV on average and 0.08 at most with a finer k-mesh (15 holes, in PBEsol); by 0.03 eV on average and 0.13 at most with a cutoff of 600 eV and exact projectors (9 holes, in r²SCAN). Between our thin slabs of one compound, the distance of the substrate's own lines from each other varies by up to about 0.4 eV (0.7 in SrTiO₃). No shift of a surface species from a free molecule was checked against measurements, and such a one also has the error of the face's vacuum level. The lines are for this coverage, and include the field of the species in the other cells. In three PBEsol tests outside metals, a quarter of the coverage moved a line by 0.14 to 0.37 eV, or 14 to 27% of the species' change to the vacuum level. A line also depends on its structure: bonds 0.02 Å shorter moved one molecule's Hf 4f by 0.22 eV.", "substrate": {"about": "Its own lines are of a hole on one atom near the clean slab's middle, which is only 5 Å under its outermost atoms, moved by their initial-state shifts to the mean of that element's atoms there.", "binding_energy_eV": {"Hf 4f7/2": {"r²SCAN": 21.33, "HSE06": 21.31, "PBEsol": 20.97}, "O 1s": {"r²SCAN": 535.2, "HSE06": 535.2, "PBEsol": 535.35}}, "standard_deviation_of_those_atoms'_levels_in_r²SCAN_eV": {"Hf": 0.05, "O": 0.21}, "electronic_permittivity_in_the_slab's_middle_in_r²SCAN": 4.5, "change_of_the_vacuum_level_from_the_clean_face's_in_r²SCAN_eV": -0.04}, "lines": [{"line": "O 1s", "atom": "O1", "which_is": "O in MeCHO, bonded to C, and to Hf of the surface", "atoms_like_it_with_itself": 1, "bond_lengths_ang": {"C": [1.37], "surface Hf": [2.03]}, "height_over_the_clean_face's_outermost_heavy_atom_ang": 0.2, "binding_energy_eV": {"r²SCAN": 535.69, "HSE06": 535.65, "PBEsol": 535.79}, "shifts": [{"from": "the substrate's own line", "eV": {"r²SCAN": 0.49, "HSE06": 0.46, "PBEsol": 0.44}, "initial-state_part_in_r²SCAN_eV": -0.33, "final-state_part_in_r²SCAN_eV": 0.82}, {"from": "free MeCHO's O bonded to C", "eV": {"r²SCAN": -2.76, "HSE06": -2.8, "PBEsol": -2.77}, "initial-state_part_in_r²SCAN_eV": -0.63, "final-state_part_in_r²SCAN_eV": -2.13}], "in_r²SCAN": {"bader_charge_without_and_with_the_hole_e": [-1.25, -0.72], "species'_gain_of_bader_electrons_with_the_hole": 0.34, "correction_for_the_hole's_images_already_included_eV": 2.47}}, {"line": "C 1s", "atom": "C2", "which_is": "C in MeCHO, bonded to H, O and C, and to O of the surface", "atoms_like_it_with_itself": 1, "bond_lengths_ang": {"H": [1.1], "O": [1.37], "C": [1.51], "surface O": [1.47]}, "height_over_the_clean_face's_outermost_heavy_atom_ang": 0.4, "binding_energy_eV": {"r²SCAN": 292.42, "HSE06": 292.52, "PBEsol": 292.38}, "shifts": [{"from": "free MeCHO's C bonded to H, O and C", "eV": {"r²SCAN": -1.64, "HSE06": -1.65, "PBEsol": -1.65}, "initial-state_part_in_r²SCAN_eV": 0.42, "final-state_part_in_r²SCAN_eV": -2.06}], "in_r²SCAN": {"bader_charge_without_and_with_the_hole_e": [1.03, -0.05], "species'_gain_of_bader_electrons_with_the_hole": 0.63, "correction_for_the_hole's_images_already_included_eV": 2.54}}, {"line": "C 1s", "atom": "C3", "which_is": "C in MeCHO, bonded to 3 H and C", "atoms_like_it_with_itself": 1, "bond_lengths_ang": {"H": [1.09, 1.09, 1.1], "C": [1.51]}, "height_over_the_clean_face's_outermost_heavy_atom_ang": 1.3, "binding_energy_eV": {"r²SCAN": 289.59, "HSE06": 289.61, "PBEsol": 289.58}, "shifts": [{"from": "free MeCHO's C bonded to 3 H and C", "eV": {"r²SCAN": -1.88, "HSE06": -1.89, "PBEsol": -1.9}, "initial-state_part_in_r²SCAN_eV": -0.38, "final-state_part_in_r²SCAN_eV": -1.5}], "in_r²SCAN": {"bader_charge_without_and_with_the_hole_e": [-0.01, -1.13], "species'_gain_of_bader_electrons_with_the_hole": 0.21, "correction_for_the_hole's_images_already_included_eV": 2.68}}, {"line": "Hf 4f7/2", "atom": "Hf4", "which_is": "surface Hf bonded to 5 O, and to O of the species", "atoms_like_it_with_itself": 1, "bond_lengths_ang": {"O": [2.07, 2.09, 2.1, 2.11, 2.15], "species O": [2.03]}, "height_over_the_clean_face's_outermost_heavy_atom_ang": -1.5, "binding_energy_eV": {"r²SCAN": 21.22, "HSE06": 21.22, "PBEsol": 20.86}, "shifts": [{"from": "the substrate's own line", "eV": {"r²SCAN": -0.11, "HSE06": -0.09, "PBEsol": -0.11}, "initial-state_part_in_r²SCAN_eV": -0.33, "final-state_part_in_r²SCAN_eV": 0.22}], "in_r²SCAN": {"bader_charge_without_and_with_the_hole_e": [2.67, 2.83], "correction_for_the_hole's_images_already_included_eV": 2.31}}, {"line": "O 1s", "atom": "O5", "which_is": "surface O bonded to 2 Hf, and to C of the species", "atoms_like_it_with_itself": 1, "bond_lengths_ang": {"Hf": [2.14, 2.17], "species C": [1.47]}, "height_over_the_clean_face's_outermost_heavy_atom_ang": -0.9, "binding_energy_eV": {"r²SCAN": 536.35, "HSE06": 536.37, "PBEsol": 536.47}, "shifts": [{"from": "the substrate's own line", "eV": {"r²SCAN": 1.15, "HSE06": 1.17, "PBEsol": 1.13}, "initial-state_part_in_r²SCAN_eV": 0.7, "final-state_part_in_r²SCAN_eV": 0.45}], "in_r²SCAN": {"bader_charge_without_and_with_the_hole_e": [-1.24, -0.75], "correction_for_the_hole's_images_already_included_eV": 2.39}}], "agreement_of_the_functionals": {"shifts_whose_sign_they_agree_on": 5, "shifts_whose_sign_they_disagree_on": 0, "other_shifts_within_0.1_eV_of_zero_in_one_or_more": 1, "their_mean_span": "0.03 eV, or 2% of the shifts' mean size"}, "clean_face's_top_atoms'_binding_energies_in_r²SCAN_eV": ["O bonded to H and Hf, 0.0 Å deep: 535.96", "Hf bonded to 7 O, 1.9 Å deep: 21.28", "Hf bonded to 7 O, 2.2 Å deep: 21.59", "O bonded to H and 2 Hf, 0.6 Å deep: 536.22", "O bonded to 3 Hf, 1.3 Å deep: 534.75", "O bonded to 3 Hf, 1.2 Å deep: 535.15", "Hf bonded to 6 O, 1.9 Å deep: 21.52", "O bonded to 4 Hf, 2.8 Å deep: 535.51", "O bonded to 3 Hf, 2.0 Å deep: 534.75", "O bonded to 3 Hf, 1.7 Å deep: 535.11", "O bonded to 3 Hf, 3.2 Å deep: 535.19"], "structure": {"about": "In Å, with z along the outward normal. The atoms with lines are numbered, and the rest of the species and the slab's nearest atoms follow.", "cell_ang": [[11.87, 0.0, 0.0], [-4.945, 11.033, 0.0], [0.0, 0.0, 23.0]], "atoms": ["O1 0.00 0.00 0.00", "C2 -0.32 1.31 0.24", "C3 0.73 2.03 1.06", "Hf4 0.90 -0.55 -1.73", "O5 -0.45 2.00 -1.04", "H 1.71 1.95 0.59", "H 0.81 1.56 2.04", "H 0.46 3.08 1.20", "H -1.31 1.38 0.71", "O 1.89 -1.41 -3.34", "O 1.95 1.23 -2.05", "O -0.08 -2.40 -1.59", "O 2.68 -1.25 -0.83", "Hf 1.02 3.12 -2.11", "O -0.88 -0.19 -2.88", "Hf -2.08 1.55 -2.41", "O 3.83 1.13 -0.18", "H -1.04 4.77 0.34", "O -1.06 3.50 -2.89", "H -2.62 3.30 -0.43", "H 3.15 -0.50 -0.38", "O -3.16 2.55 -0.80", "H -1.68 -2.40 0.40", "H 4.64 1.11 0.33", "O -1.83 4.82 -0.22", "O 3.01 3.60 -1.90", "Hf 3.62 -2.21 -2.45", "O 0.56 5.11 -1.50", "Hf -2.13 -1.90 -2.10", "O -2.44 -2.48 -0.19", "O 1.08 2.85 -4.08", "Hf 4.04 1.72 -2.11", "O 2.37 -3.80 -1.93"]}, "run_times": ["the ground state of a slab in VASP, in PBEsol and then r²SCAN and then HSE06, with its answer to a field (133 atoms): 3,570 s on 16 vCPUs (AMD EPYC).", "a core hole of a slab in VASP, in PBEsol and then r²SCAN and then HSE06, 5 runs (133 atoms): 1,927 to 3,344 s each on 16 vCPUs (AMD EPYC, Intel Xeon)."]}